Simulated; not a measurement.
{"formula": "Sc3PuS4", "space_group": "R-3m", "property": "plasma frequency and Fermi velocity", "method": {"name": "r²SCAN", "program": "The DFT code and BoltzTraP2 26.3.1", "known_error": "In our tests on 28 metals, its plasma frequencies missed the measured ones by 13% in the median and were mostly too high, most of all in the magnets Fe and FeSn, at 1.7 and 2.6 times the measured."}, "notes": ["BoltzTraP2 interpolated the bands from 8140 irreducible k-points. The sums over the Fermi surface are at 300 K, without spin–orbit coupling. The plasma frequency is Drude's, unscreened. All electrons are taken to have one mean free path λ, which isn't calculated. Correlations that make electrons heavier are left out.", "In reality an actinide's 5f bands are much changed by spin–orbit coupling and by correlation, which are left out, so these figures are only a rough guide wherever those bands reach the Fermi level.", "These are the figures of the magnetic order that is given, and can change much with that order.", "The remaining notes are on the crystal's structure and ground state.", "A partly filled 5f shell has several states in r²SCAN, and a calculation can end in one that is up to 0.1 eV per atom above the lowest, with another gap and another ranking of the magnetic orders. In our tests, r²SCAN's volumes for metals with moments on plutonium ran from 6% too small to 10% too large.", "The ground state's moments on plutonium are the spins alone, without the orbital moments that spin–orbit coupling brings. The real moments on plutonium, and their order, may be quite different, and in many such metals they vanish.", "DFT can miss strong correlation in the 5f bands of plutonium, so the real states at the Fermi level may be quite different.", "r²SCAN can give a metal moments that are too large, or that the real one lacks, and can choose the wrong order."], "values": {"plasma_frequency_eV": 3.8, "rms_fermi_velocity_1e5_m_per_s": 3.74, "resistivity_times_mean_free_path_1e-16_ohm_m2": 17.0, "lowest_plasma_frequency_eV": 2.39, "highest_plasma_frequency_eV": 4.34, "resistivity_times_mean_free_path_along_best_axis_1e-16_ohm_m2": 13.0, "resistivity_times_mean_free_path_along_worst_axis_1e-16_ohm_m2": 43.5, "spin_polarisation_of_current_percent": -56}, "structure": {"cell": {"a": 3.722, "c": 37.61}, "sites": [["Sc", "3a", 0, 0, 0], ["Sc", "6c", 0, 0, 0.2536], ["Pu", "3b", 0, 0, 0.5], ["S", "6c", 0, 0, 0.1185], ["S", "6c", 0, 0, 0.373]], "relaxed_in": "r²SCAN", "starting_structure": "a calculated one from the Alexandria database"}, "ground_state": {"method": "r²SCAN", "program": "dft", "energy_above_hull_meV_per_atom": 13, "magnetic_order": "ferromagnetic"}, "notes_on_the_results": {"notes": ["The plasma frequency is 4.34 eV in the ab plane and 2.39 along c, with a root mean square of 3.80.", "The resistivity times λ is 13.0 × 10⁻¹⁶ Ω m² in the ab plane and 43.5 along c, with a harmonic mean of 17.0.", "The mean plasma frequency is 1.79 eV for the majority spin and 3.36 eV for the minority spin, which add in squares. In these sums the two spins have 0.52 and 0.22 states per eV and atom, with root-mean-square velocities of 2.10 and 6.01 × 10⁵ m/s. With one relaxation time, the current's spin polarisation is 56%, in favour of the minority spin."]}, "run_times": {"this_property": ["r²SCAN single point with band energies, 24 runs (8 atoms, 784 k-points, spin-polarised): from 16 s (bands at 72 k-points) to 1.7 min (bands at 814 k-points) on 16 vCPUs, summing to 22 min.", "BoltzTraP2, band interpolation and Boltzmann transport, 5 runs (8 atoms, 14 bands): from 8 s (160 irreducible k-points) to 53 s (2,788 irreducible k-points) on 4 vCPUs (AMD EPYC), summing to 93 s.", "BoltzTraP2, band interpolation and Boltzmann transport (8 atoms, 14 bands, 8,140 irreducible k-points): 4.8 min on 32 vCPUs (Intel Xeon).", "Together these used 8.4 vCPU-hours."]}}